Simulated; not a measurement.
{"formula": "MnScN2", "space_group": "C2/m", "property": "band gap", "method": {"name": "HSE06, without phonons or spin–orbit coupling", "program": "dft", "known_error": "In our tests on 44 magnetic insulators of 3d metals, HSE06 missed the measured gap, mostly an edge of absorption, by 0.7 eV on average, and was usually too wide."}, "notes": ["Whether the gap is direct is judged in the zone of the magnetic cell, which is twice as large as the crystal's primitive cell and folds its bands.", "HSE06 can hold up moments and open a false gap in a compound that is really a metal, as many with one d electron or a mixed valence are.", "The remaining notes are on the crystal's structure and ground state.", "r²SCAN can choose the wrong magnetic order, or give one to a crystal that really has none."], "caution": "The crystal's structure or ground state is in some doubt; see the notes after the results.", "structure": {"cell": {"a": 5.249, "b": 3.198, "c": 5.133, "beta": 105.99}, "sites": [["Mn", "2a", 0, 0, 0], ["Sc", "2d", 0, 0.5, 0.5], ["N", "4i", 0.2381, 0, 0.7593]], "relaxed_in": "r²SCAN", "starting_structure": "a calculated one from the Alexandria database"}, "values": {"band_gap_eV": 1.57, "gap_type": "indirect", "least_direct_gap_eV": 1.82}, "ground_state": {"method": "r²SCAN", "program": "dft", "energy_above_hull_meV_per_atom": 82, "band_gap_eV": 0.31, "magnetic_order": "antiferromagnetic", "kind_of_order_is_decided_in_this_method": false}, "notes_on_the_results": {"notes": ["The remaining notes are on the crystal's structure and ground state.", "The crystal's relaxation began in space group R-3m with 4 atoms in the primitive cell, and didn't keep that symmetry.", "The magnetic order is undecided, since the states that were compared may fill their orbitals differently.", "Against the structure on which the magnetic orders were first compared, the lowest one's relaxation strains the crystal by up to 5.2% and shifts atoms by up to 0.08 Å."]}, "run_times": {"this_property": ["HSE06 single point with band energies (8 atoms, 80 k-points, bands at 8 k-points, spin-polarised): 14 s on 16 vCPUs (AMD EPYC)."]}}